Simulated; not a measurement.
{"formula": "Ni3Pd", "space_group": "Pm-3m", "property": "magnetic ground state among collinear orders", "method": {"name": "r²SCAN", "program": "dft", "known_error": "On metals of V to Ni other than oxides and halides in our tests, it told rightly whether a magnet has a net moment or is an antiferromagnet in 82 of 96, made strong magnets' net moments 14% too large on average, and gave moments to 13 of 22 that have no magnetic order. Its competing phases and elements may have used one too. Put on one zero, their energies agreed within 0.13 meV per atom in nine of ten, but about one magnetic run in fifty ended in another state."}, "notes": ["The moments are spins alone, and a site's is that within a sphere whose radius is about 0.4 of its atom's shortest bond.", "Moments that are too large can reverse the polarisation's sign, as they do in iron.", "In our tests r²SCAN made most magnetic metals' net moments too large, a few by over half. A weak moment can be several times too large, and even a large one may not be real."], "caution": "Some of these results are doubtful; see the notes after them.", "structure": {"cell": {"a": 3.608}, "sites": [["Ni", "3c", 0, 0.5, 0.5], ["Pd", "1a", 0, 0, 0]], "relaxed_in": "r²SCAN", "starting_structure": "a calculated one from the Alexandria database"}, "values": {"magnetic_order": "ferromagnetic", "kind_of_order_is_decided_in_this_method": true, "net_moment_μB_per_formula_unit": 2.72, "magnetisation_T": 0.67, "site_moments_μB": {"Ni": 0.88, "Pd": 0.31}, "spin_polarisation_at_fermi_level_percent": -78, "list_of_orders": [{"order": "parallel spins", "energy_meV_per_magnetic_atom": 0}, {"order": "spins opposed in 1/4 of the Ni–Ni pairs at 2.55 Å and half at 3.61 Å (0.2 μB on Pd)", "energy_meV_per_magnetic_atom": 65}, {"order": "spins opposed in 1/3 of the Ni–Ni pairs at 2.55 Å and 1/3 at 3.61 Å (0.1 μB on Pd)", "energy_meV_per_magnetic_atom": 94}, {"order": "spins opposed in half of the Ni–Ni pairs at 2.55 Å and all at 3.61 Å (0.7 μB on Ni and no moment on Pd)", "energy_meV_per_magnetic_atom": 96}]}, "measured": ["Measured on Ni0.75Pd0.25 (alloy, Fm-3m): saturation moment per atom 0.59 μB."], "ground_state": {"method": "r²SCAN", "program": "dft", "energy_above_hull_meV_per_atom": 44}, "notes_on_the_results": {"notes": ["By their coarse meshes of k-points, the list's energies can be several meV off.", "The polarisation is averaged over about 0.1 eV, and is negative since it favours the minority spin.", "This is the lowest state found from 11 collinear starts. The list's distances and energies, per Ni, are from rougher runs with fewer k-points, on the structure relaxed from parallel spins. With the two compared states relaxed and with the full k-points, the best other state of short period lies 89 meV per Ni higher. An order that turns over less often, as with two layers up and two down, lies closer to parallel spins, at +65 meV per Ni in the rougher runs, but isn't counted as the best other state. The list leaves out further states, from +112 up."]}}